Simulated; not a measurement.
{"material": "amorphous Hf₈₆Zr₁₄ oxynitride with 20% N", "family": "amorphous high-κ oxides", "design": {"base": "Hf", "second": "Zr", "second_percent": 14, "third": null, "third_percent": 0, "fourth": null, "fourth_percent": 0, "nitrogen": 20}, "nominal_atomic_percent": {"Hf": 30.52, "N": 12.9, "O": 51.61, "Zr": 4.97}, "method": "One cell of this glass, which learned potentials quenched from the melt and DFT then relaxed. One cell's values scatter about the glass's. Springs kept the hot anions from pairing. So fast a quench leaves more disorder than a real glass has, and the composition may really crystallise or unmix. VASP then calculated the cells in r²SCAN+rVV10 at one k-point, without spin. A cell counts as relaxed if no force is over 0.15 eV/Å. A learned potential proposes how the ions follow a strain or a field, and directions in which it slides are pinned. That can leave one cell's modulus a fifth too high. The moduli are Voigt's averages, an upper bound. Neighbours are counted within 1.32 times the cation's usual distance to its three nearest anions, and their means are over the cations. The mean bond length averages each kind of bond's median. The formation energy is from the elements' crystals and molecules, whose runs had their own cutoff and k-meshes, with no correction. The electrons' responses are plain r²SCAN's. The spectrum is of independent electrons on a finer mesh, with the empty bands raised by HSE06's shift. Tauc's line is fitted where α is 30,000 to 200,000 per cm, and no gap is given where it ends well below the cells' lowest transitions. The index is at 633 nm, from ε∞ in a finite field, with that spectrum's dispersion.", "check_against_measurements": {"summary": "Against measurements on dense films and bulk glasses of oxides and oxynitrides, this method's mean error, and its root-mean-square error in a change, were: density 1% low and 5% (45 cases); Young's modulus 18% low and 21% (29 cases); index 1% high and 3% (34 cases); dielectric constant κ 3% low and 37% (76 cases); Tauc gap 13% low and 23% (31 cases, and 1 with no value). Over amorphous materials of all sorts, they were 1% high and 2% for 50 bond lengths, and 1% high and 13% for 53 coordination numbers. No formation energy or thermal conductivity was compared.", "properties": {"density": {"bar": "met", "least_change_taken_as_resolved": "12%"}, "Young's modulus": {"bar": "missed, with an error in a change of 21% (23% among films), against a bar of 11% and 64% for predicting no change", "least_change_taken_as_resolved": "26%"}, "refractive index": {"bar": "missed, with an error in a change of 4.1% among films, against a bar of 3.5% and 19% for predicting no change", "least_change_taken_as_resolved": "7%"}, "dielectric constant κ": {"bar": "missed, with an error in a change of 37% (45% among films), against a bar of 15% and 90% for predicting no change", "least_change_taken_as_resolved": "57%"}, "Tauc gap": {"bar": "missed, with an error in a change of 23%, against a bar of 9% and 39% for predicting no change", "least_change_taken_as_resolved": "26%"}, "mean bond length": {"bar": "missed, with an error in a change of 2.7% among films, against a bar of 2% and 22% for predicting no change", "least_change_taken_as_resolved": "4%"}, "mean coordination number": {"bar": "missed, with an error in a change of 13% (15% among films), against a bar of 10% and 69% for predicting no change", "least_change_taken_as_resolved": "17%"}}}, "atoms_in_the_cell": {"Hf": 32, "N": 14, "O": 53, "Zr": 5}, "density_g_per_cm3": 9.142, "youngs_modulus_gpa": 140.651, "mean_coordination": 6.216, "mean_bond_length_angstrom": 2.12, "formation_energy_ev_per_atom": -3.255, "static_dielectric_constant": 22.543, "refractive_index": 2.275, "tauc_gap_ev": 3.801, "bulk_modulus_gpa": 144.576, "shear_modulus_gpa": 52.566, "electronic_dielectric_constant": 4.943, "hse06_gap_between_levels_at_gamma_ev": 3.671, "failures": [], "structure_from_the_learned_potential": {"cubic_cell_side_angstrom": 10.945, "positions_angstrom": {"Hf": [[8.196, 6.232, 8.339], [2.689, 7.605, 1.557], [6.556, 1.19, 6.662], [8.118, 7.289, 1.151], [7.899, 4.19, 10.633], [2.682, 9.826, 6.572], [8.278, 6.607, 4.992], [10.544, 0.36, 5.923], [2.851, 5.54, 3.956], [10.833, 6.165, 10.642], [7.573, 10.199, 3.534], [6.12, 4.238, 5.52], [1.427, 6.169, 7.74], [2.48, 0.583, 1.28], [5.513, 9.513, 0.884], [6.506, 8.845, 6.51], [5.576, 4.623, 2.361], [6.524, 1.624, 1.197], [10.604, 2.636, 0.42], [0.11, 9.445, 0.713], [5.342, 6.71, 9.861], [10.101, 0.799, 2.937], [10.404, 8.425, 6.998], [0.387, 0.127, 8.927], [4.44, 10.195, 4.038], [5.137, 3.659, 9.0], [8.968, 4.378, 2.747], [0.504, 3.306, 5.045], [10.612, 7.724, 3.329], [3.525, 2.39, 4.508], [8.204, 0.279, 9.39], [2.734, 8.513, 9.354]], "N": [[9.854, 4.554, 0.687], [4.502, 4.37, 4.233], [4.217, 0.267, 0.209], [1.442, 8.423, 7.782], [3.438, 6.706, 8.61], [1.236, 4.812, 9.344], [9.884, 10.365, 7.64], [8.936, 6.482, 3.012], [6.623, 5.205, 9.22], [10.722, 2.198, 6.76], [4.318, 8.709, 5.75], [10.203, 7.371, 5.273], [10.187, 7.673, 1.089], [3.201, 2.842, 9.231]], "O": [[1.341, 7.934, 10.718], [9.72, 4.185, 4.645], [1.823, 2.562, 0.816], [5.323, 1.663, 8.173], [1.77, 10.441, 10.247], [8.307, 7.893, 7.141], [0.566, 4.595, 6.753], [5.909, 7.566, 8.055], [0.242, 0.621, 1.242], [4.058, 8.111, 0.038], [4.254, 8.864, 2.501], [8.125, 5.18, 6.553], [10.441, 6.796, 8.392], [8.795, 1.985, 10.672], [5.832, 10.929, 2.597], [7.566, 8.529, 4.748], [8.985, 0.247, 4.723], [3.413, 0.349, 5.406], [3.989, 6.074, 2.296], [1.914, 3.842, 3.663], [1.993, 0.645, 7.784], [1.684, 5.782, 0.918], [7.129, 4.795, 3.794], [8.187, 0.8, 2.296], [6.156, 6.483, 5.62], [0.276, 2.02, 9.459], [6.861, 10.899, 10.834], [8.73, 6.486, 10.28], [6.234, 10.635, 5.157], [9.831, 10.305, 10.259], [1.848, 9.537, 1.803], [6.564, 8.078, 10.746], [8.065, 1.779, 8.032], [1.629, 7.133, 3.28], [6.972, 10.377, 7.755], [7.506, 3.363, 1.715], [0.832, 9.757, 5.641], [4.441, 4.921, 10.633], [6.841, 5.663, 1.036], [9.084, 4.315, 8.866], [0.548, 1.359, 4.312], [5.005, 2.779, 1.993], [7.568, 2.755, 5.826], [2.61, 6.127, 5.912], [3.294, 0.842, 3.059], [4.957, 4.577, 7.155], [2.383, 2.872, 6.061], [6.325, 2.793, 10.421], [7.262, 8.899, 2.03], [5.237, 2.263, 5.487], [3.863, 9.871, 8.332], [10.205, 2.738, 2.464], [10.104, 9.654, 2.818]], "Zr": [[1.47, 3.013, 7.98], [9.065, 3.363, 7.104], [2.553, 4.241, 10.824], [4.42, 6.68, 6.72], [3.767, 0.792, 9.208]]}}, "structure_relaxed_by_dft": {"cubic_cell_side_angstrom": 10.942, "positions_angstrom": {"Hf": [[8.132, 6.245, 8.354], [2.661, 7.596, 1.545], [6.548, 1.167, 6.656], [8.129, 7.289, 1.145], [7.854, 4.101, 10.637], [2.69, 9.84, 6.566], [8.331, 6.555, 4.994], [10.569, 0.38, 5.876], [2.867, 5.557, 3.947], [10.8, 6.181, 10.588], [7.583, 10.172, 3.535], [6.172, 4.212, 5.534], [1.431, 6.186, 7.716], [2.46, 0.594, 1.299], [5.503, 9.474, 0.914], [6.555, 8.805, 6.49], [5.571, 4.614, 2.394], [6.408, 1.576, 1.239], [10.608, 2.657, 0.381], [0.087, 9.446, 0.717], [5.296, 6.687, 9.853], [10.047, 0.838, 2.893], [10.392, 8.43, 6.988], [0.39, 0.102, 8.91], [4.438, 10.162, 4.052], [5.126, 3.629, 8.995], [8.919, 4.413, 2.686], [0.497, 3.351, 5.012], [10.623, 7.758, 3.336], [3.547, 2.397, 4.469], [8.179, 0.27, 9.408], [2.725, 8.548, 9.36]], "N": [[9.812, 4.575, 0.656], [4.53, 4.431, 4.277], [4.256, 0.307, 0.277], [1.422, 8.467, 7.812], [3.461, 6.733, 8.59], [1.256, 4.827, 9.334], [9.887, 10.406, 7.6], [8.96, 6.519, 3.012], [6.61, 5.161, 9.279], [10.706, 2.233, 6.708], [4.333, 8.698, 5.765], [10.241, 7.337, 5.285], [10.215, 7.65, 1.111], [3.188, 2.83, 9.25]], "O": [[1.32, 7.961, 10.699], [9.759, 4.317, 4.571], [1.802, 2.556, 0.824], [5.286, 1.659, 8.142], [1.843, 10.492, 10.239], [8.34, 7.894, 7.141], [0.603, 4.596, 6.741], [6.004, 7.474, 8.068], [0.212, 0.634, 1.212], [4.029, 8.121, 0.034], [4.233, 8.828, 2.515], [8.116, 5.14, 6.576], [10.458, 6.786, 8.364], [8.801, 1.991, 10.647], [5.813, 10.883, 2.63], [7.635, 8.517, 4.749], [8.993, 0.258, 4.696], [3.443, 0.358, 5.419], [3.99, 6.055, 2.265], [1.952, 3.848, 3.65], [1.968, 0.648, 7.748], [1.671, 5.791, 0.904], [7.139, 4.812, 3.815], [8.125, 0.797, 2.288], [6.221, 6.536, 5.645], [0.266, 2.008, 9.411], [6.859, 10.86, 10.86], [8.747, 6.623, 10.233], [6.25, 10.587, 5.172], [9.828, 10.272, 10.231], [1.826, 9.543, 1.803], [6.512, 8.021, 10.784], [8.006, 1.798, 8.081], [1.632, 7.132, 3.277], [6.983, 10.358, 7.765], [7.425, 3.304, 1.74], [0.847, 9.743, 5.616], [4.442, 4.91, 10.65], [6.958, 5.603, 1.112], [9.075, 4.349, 8.912], [0.507, 1.411, 4.265], [4.927, 2.763, 2.116], [7.604, 2.72, 5.84], [2.632, 6.144, 5.907], [3.279, 0.805, 3.075], [5.01, 4.567, 7.163], [2.393, 2.871, 6.027], [6.266, 2.724, 10.44], [7.243, 8.876, 2.035], [5.284, 2.257, 5.427], [3.871, 9.887, 8.327], [10.132, 2.763, 2.413], [10.047, 9.672, 2.779]], "Zr": [[1.473, 3.012, 7.943], [9.048, 3.342, 7.173], [2.554, 4.243, 10.843], [4.452, 6.661, 6.699], [3.756, 0.783, 9.248]]}}, "run_times": ["melt and quench on the learned potential PET-MAD-S 1.6 (with VASP's single points, to correct its pressure), 6 runs (96 to 104 atoms): 6,349 to 11,023 s each on 4 vCPUs (AMD EPYC).", "r²SCAN+rVV10 relaxation in VASP, 6 runs (96 to 104 atoms): 340 to 1,655 s each on 16 vCPUs (AMD EPYC, Intel Xeon).", "r²SCAN response to a field in VASP, 4 runs (96 to 104 atoms): 1,738 to 2,357 s each on 16 vCPUs (AMD EPYC).", "r²SCAN+rVV10 force constants in VASP, 4 runs (96 to 104 atoms): 607 to 837 s each on 16 vCPUs (AMD EPYC).", "r²SCAN+rVV10 elastic constants in VASP, 6 runs (96 to 104 atoms): 783 to 1,286 s each on 16 vCPUs (AMD EPYC, Intel Xeon).", "HSE06 levels in VASP, 4 runs (96 to 104 atoms): 157 to 359 s each on 16 vCPUs (AMD EPYC, Intel Xeon).", "r²SCAN optical spectrum in VASP, 4 runs (96 to 104 atoms): 561 to 1,000 s each on 16 vCPUs (AMD EPYC, Intel Xeon)."]}